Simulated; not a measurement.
{"formula": "Y2Mg2Zn15", "space_group": "R-3m", "property": "orbital make-up of the electronic states", "method": {"name": "r²SCAN, with Löwdin's projections of the states", "program": "our DFT code", "known_error": "In our tests on 61 crystals, our DFT code and VASP agreed within 0.05 eV on a centre and 1 point on a share nine times in ten, but another choice of orbitals often changes a share by 10 to 60% of itself, and typically moves a centre by 0.1 eV, or by 0.3 for an early metal's d and 0.7 for a metal's p."}, "notes": ["Our DFT code projects the states on free atoms' orbitals, made orthogonal by Löwdin's method, and our own script averages over energy, so counts and shares are approximate.", "A shell's centre is the mean energy of the middle 80% of its filled states, over all its element's atoms, and its marks are the means around their 10% and 90% points. Its count includes its share of the bonds, so a formally empty shell has one too.", "In our tests against measurement (in arXiv:1505.05245 and arXiv:2007.11150), r²SCAN put the d states of Zn and Cd 1.6 to 3.2 eV too high.", "Energies are from the Fermi level, and states are counted down to −17 eV. A shell may have gaps between its marks, so its centre is a mean and needn't be a level. Weight in a distant band can pull a mark far out, and the centre too.", "Densities of states are of both spins, and are converged to about 5%, except beside narrow peaks and in dips. Those at the Fermi level are averaged over about 0.1 eV, so beside a steep edge they take in its tail.", "The d shell of Y is wide enough to take in part of the neighbours' states, so its weight in the filled states and at the Fermi level can be too high."], "caution": "Some of these results are doubtful; see the notes after them.", "values": {"filled_shells": {"Y 4d": {"electrons_per_atom": 3.0, "centre_eV": -2.01, "lower_mark_eV": -6.4, "upper_mark_eV": -0.3}, "Zn 3d": {"electrons_per_atom": 10.0, "centre_eV": -7.76, "lower_mark_eV": -8.4, "upper_mark_eV": -7.2}}, "states_at_the_fermi_level_per_eV_per_atom": 0.23, "mean_states_per_eV_per_atom_in_ranges_from_the_fermi_level": {"−1.5 to 0 eV": 0.34, "−0.3 to 0 eV": 0.29, "0 to 0.3 eV": 0.21, "0 to 1.5 eV": 0.23}, "shares_at_the_fermi_level_percent": {"Y 4d": 33, "Zn 3d": 2, "the rest": 65}, "states_at_the_fermi_level_per_eV_per_atom_of_its_element": {"Y 4d": 0.75, "Zn 3d": 0.006}}, "structure": {"cell": {"a": 8.967, "c": 13.132}, "sites": [["Y", "6c", 0, 0, 0.3424], ["Mg", "6c", 0, 0, 0.1039], ["Zn", "9d", 0.5, 0, 0.5], ["Zn", "18f", 0.2963, 0, 0], ["Zn", "18h", 0.1615, 0.8385, 0.4849]], "relaxed_in": "r²SCAN", "starting_structure": "a calculated one from the Alexandria database"}, "ground_state": {"method": "r²SCAN", "program": "our DFT code", "energy_above_hull_meV_per_atom": 12, "magnetic_order": "none"}, "notes_on_the_results": {"notes": ["Within 1.5 eV of the Fermi level the density of states, per eV and atom and averaged over about 0.1 eV, is highest (0.41) at −1.25 eV. Within 1.5 eV of the Fermi level it is lowest (0.16) at +0.65 eV.", "The rest of the states lies in shells that aren't named, such as most elements' outer s, or in no orbital, as between the atoms. At the Fermi level it is so large that the named shells are a poor description. Most metals' empty p shells aren't projected on, so their neighbours' counts and shares take in part of that weight."]}, "run_times": {"this_property": ["Our DFT code, r²SCAN single point with density of states (19 atoms, 6×6×6 k-mesh, 10×10×10 k-mesh for the density of states): 34 s on 16 vCPUs (AMD EPYC)."]}}